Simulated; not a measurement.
{"material": "amorphous Zr₆₂Hf₃₈ oxide", "family": "amorphous high-κ oxides", "design": {"base": "Hf", "second": "Zr", "second_percent": 62, "third": null, "third_percent": 0, "fourth": null, "fourth_percent": 0, "nitrogen": 0}, "nominal_atomic_percent": {"Hf": 12.67, "O": 66.67, "Zr": 20.67}, "method": "The learned potential PET-MAD-S 1.6 cooled 6 melts of about 102 atoms (starting temperature 4300 to 4400 K) at 95 to 97 K/ps, with its pressure corrected to DFT's, to 45% of their starting temperature, and then to 300 K in a few ps. r²SCAN+rVV10 then relaxed each glass's atoms and volume at 0 K. Springs kept the hot anions from pairing. So fast a quench leaves more disorder than a real glass has, and the composition may really crystallise or unmix. VASP then calculated the cells in r²SCAN+rVV10 at one k-point, without spin. A cell counts as relaxed if no force is over 0.15 eV/Å. A learned potential proposes how the ions follow a strain or a field, and directions in which it slides are pinned. That can leave one cell's modulus a fifth too high. The moduli are Voigt's averages, an upper bound. Neighbours are counted within 1.32 times the cation's usual distance to its three nearest anions, and their means are over the cations. The mean bond length averages each kind of bond's median. The formation energy is from the elements' crystals and molecules, whose runs had their own cutoff and k-meshes, with no correction. The electrons' responses are plain r²SCAN's. The spectrum is of independent electrons on a finer mesh, with the empty bands raised by HSE06's shift. Tauc's line is fitted where α is 30,000 to 200,000 per cm, and no gap is given where it ends well below the cells' lowest transitions. The index is at 633 nm, from ε∞ in a finite field, with that spectrum's dispersion.", "check_against_measurements": {"summary": "Against measurements on dense films and bulk glasses of oxides and oxynitrides, this method's mean error, and its root-mean-square error in a change, were: density 1% low and 5% (45 cases); Young's modulus 18% low and 21% (29 cases); index 1% high and 3% (34 cases); dielectric constant κ 3% low and 37% (76 cases); Tauc gap 13% low and 23% (31 cases, and 1 with no value). Over amorphous materials of all sorts, they were 1% high and 2% for 50 bond lengths, and 1% high and 13% for 53 coordination numbers. No formation energy or thermal conductivity was compared.", "properties": {"density": {"bar": "met", "least_change_taken_as_resolved": "12%"}, "Young's modulus": {"bar": "missed, with an error in a change of 21% (23% among films), against a bar of 11% and 64% for predicting no change", "least_change_taken_as_resolved": "26%"}, "refractive index": {"bar": "missed, with an error in a change of 4.1% among films, against a bar of 3.5% and 19% for predicting no change", "least_change_taken_as_resolved": "7%"}, "dielectric constant κ": {"bar": "missed, with an error in a change of 37% (45% among films), against a bar of 15% and 90% for predicting no change", "least_change_taken_as_resolved": "57%"}, "Tauc gap": {"bar": "missed, with an error in a change of 23%, against a bar of 9% and 39% for predicting no change", "least_change_taken_as_resolved": "26%"}, "mean bond length": {"bar": "missed, with an error in a change of 2.7% among films, against a bar of 2% and 22% for predicting no change", "least_change_taken_as_resolved": "4%"}, "mean coordination number": {"bar": "missed, with an error in a change of 13% (15% among films), against a bar of 10% and 69% for predicting no change", "least_change_taken_as_resolved": "17%"}}}, "known_limit": "In the comparison with measurements, five of nine films with much La or Zr had a calculated κ of 1.6 to 1.8 times the measured one, though two of LaLuO₃ had a third too little. So a rise in κ that comes from adding either may not be real.", "density_g_per_cm3": {"mean": 6.997, "standard_error": 0.038, "cells": 6}, "youngs_modulus_gpa": {"mean": 140.708, "standard_error": 4.867, "cells": 5}, "refractive_index": {"mean": 2.156, "standard_error": 0.008, "cells": 4}, "static_dielectric_constant": {"mean": 21.655, "standard_error": 0.412, "cells": 4}, "tauc_gap_ev": {"mean": 5.175, "standard_error": 0.029, "cells": 4}, "mean_coordination": {"mean": 6.498, "standard_error": 0.036, "cells": 6}, "mean_bond_length_angstrom": {"mean": 2.12, "standard_error": 0.003, "cells": 6}, "formation_energy_ev_per_atom": {"mean": -3.681, "standard_error": 0.005, "cells": 6}, "reuss_lower_bound_on_youngs_modulus_gpa": 128.108, "neighbours": {"Hf": {"O": {"number": 6.532, "median_distance_angstrom": 2.105}}, "O": {"Hf": {"number": 1.239, "median_distance_angstrom": 2.105}, "Zr": {"number": 2.01, "median_distance_angstrom": 2.128}}, "Zr": {"O": {"number": 6.476, "median_distance_angstrom": 2.128}}}, "spectrum": {"note": "Near and below the gap it includes the defect states that so fast a quench leaves.", "photon_energy_ev": [4.2, 4.7, 5.2, 5.7, 6.2, 6.7, 7.2, 7.7, 8.2], "epsilon_2": [0.0, 0.0, 0.05, 0.47, 1.598, 3.359, 4.789, 5.65, 5.932]}, "notes_on_the_results": {"remarks": ["Cell 5 gave no elastic constants. They came out unstable, which this method's noise can cause.", "HSE06's highest filled and lowest empty levels at Γ, which may be a defect's, lie 5.11, 5.02, 5.11, 5.14 eV apart in the cells. It puts the six levels on each side of the gap 1.13 eV further apart, on average, than r²SCAN does.", "Tauc's line is fitted to the cells' mean r²SCAN spectrum of independent electrons, raised by that much, where α is 30,000 to 200,000 cm⁻¹. α first reaches 10,000 cm⁻¹ at 5.30 eV and 100,000 cm⁻¹ at 5.95 eV.", "The cells' own indices are 2.144, 2.152, 2.178, 2.149, and those cells' mean density is 6.992 g/cm³."]}, "run_times": ["melt and quench on the learned potential PET-MAD-S 1.6 (with VASP's single points, to correct its pressure), 4 runs (99 to 102 atoms): 6,237 to 11,161 s each on 4 vCPUs (AMD EPYC, Intel Xeon).", "r²SCAN+rVV10 relaxation in VASP, 6 runs (99 to 102 atoms): 459 to 1,615 s each on 16 vCPUs (AMD EPYC, Intel Xeon).", "r²SCAN response to a field in VASP, 4 runs (102 atoms): 1,077 to 2,517 s each on 16 vCPUs (AMD EPYC, Intel Xeon).", "r²SCAN+rVV10 force constants in VASP, 4 runs (102 atoms): 549 to 969 s each on 16 vCPUs (AMD EPYC, Intel Xeon).", "r²SCAN+rVV10 elastic constants in VASP, 5 runs (102 atoms): 878 to 1,934 s each on 16 vCPUs (AMD EPYC, Intel Xeon).", "HSE06 levels in VASP, 4 runs (102 atoms): 212 to 338 s each on 16 vCPUs (AMD EPYC, Intel Xeon).", "r²SCAN optical spectrum in VASP, 4 runs (102 atoms): 559 to 1,111 s each on 16 vCPUs (AMD EPYC, Intel Xeon).", "melt and quench on the learned potential PET-MAD-S 1.6, 2 runs (102 atoms): 3,990 to 4,422 s each on 4 vCPUs (Intel Xeon).", "r²SCAN+rVV10 elastic constants in VASP, with no result: 866 s on 16 vCPUs (Intel Xeon)."]}